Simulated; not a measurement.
{"formula": "Mn2TaSe6", "space_group": "C2/m", "property": "magnetic moments under pressure", "method": {"name": "r²SCAN+rVV10, from cells of slightly less and more volume with the shape and atoms relaxed, at 0 K", "program": "dft", "known_error": "In our tests of r²SCAN on three strongly magnetic metals, the net moment's fall with pressure was within 12% of the measured one in two of them, but three times too small in YFe₂, and in 29 crystals whose d ln m/d ln V was 1 or more, another meta-GGA found no magnetic order in half, and typically differed by a factor of two in the rest."}, "notes": ["Its molecules, chains or layers are only weakly bound to one another, so the modulus, and any slope per GPa, is rough.", "The values leave out spin–orbit coupling.", "The remaining notes are on the crystal's structure and ground state.", "Without a U, r²SCAN+rVV10 can turn an insulating sulfide or selenide with moments into a metal, as r²SCAN did GaV₄S₈ in our tests, though most such metals had no gap in HSE06 either.", "r²SCAN+rVV10 can give a metal moments that are too large, or that the real one lacks, and can choose the wrong order."], "values": {"log_moment_slope_with_log_volume": 0.4, "hydrostatic_bulk_modulus_GPa": 30.4}, "structure": {"cell": {"a": 13.442, "b": 3.565, "c": 8.612, "beta": 106.74}, "sites": [["Mn", "4i", 0.3325, 0, 0.6665], ["Ta", "2a", 0, 0, 0], ["Se", "4i", 0.1444, 0, 0.5233], ["Se", "4i", 0.1955, 0, 0.1408], ["Se", "4i", 0.4726, 0, 0.2018]], "relaxed_in": "r²SCAN+rVV10", "starting_structure": "a calculated one from the Alexandria database"}, "ground_state": {"method": "r²SCAN+rVV10", "program": "dft", "energy_above_hull_meV_per_atom": 26, "magnetic_order": "ferromagnetic"}, "notes_on_the_results": {"notes": ["With 2% less and more volume (steps of 0.02 in ln V), and the shape and atoms relaxed, in the same magnetic order, the pressure changes by +0.68 and −0.54 GPa, which is a bulk modulus of 30.4 GPa. Each 1% of volume changes a by 0.58%, b by 0.16% and c by 0.42%, and the angles too.", "The integral of the spin density's size, which is 0.96 μB per atom, changes by −0.76% when squeezed and by +0.85% when stretched, so d ln m/d ln V is 0.40. The net moment changes by −0.019 and +0.029 μB per formula unit."]}, "run_times": {"this_property": ["r²SCAN+rVV10 relaxation in a fixed cell, 9 runs (9 atoms, 480 k-points, spin-polarised): from 30 s (2 steps) to 57 s (4 steps) on 16 vCPUs (AMD EPYC), summing to 7.2 min."]}}